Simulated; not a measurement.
{"formula": "ZnGa2O4", "space_group": "Fd-3m", "property": "self-trapping of a carrier as a small polaron", "of": {"carrier": "electron"}, "method": {"name": "r²SCAN supercell at one k-point, searched from several distortions in PBEsol, with the carrier's self-interaction avoided by taking its energy from an orbital of the distorted, neutral cell and its forces from a run with a twentieth of it", "program": "VASP 6.6.1, with our DFT code for the permittivities", "known_error": "In 34 cases in oxides and halides, of which only three were free holes, it agreed with measurement on whether a carrier traps itself."}, "notes": ["A starting distortion around a single atom was calculated for Ga and Zn, and for no other element.", "The remaining notes are on the crystal's structure and ground state.", "The gap in r²SCAN is typically 20 to 30% too narrow, by our tests."], "caution": "The crystal's structure or ground state is in some doubt; see the notes after the results.", "values": {"trapping_energy_eV": 0.0}, "structure": {"origin_choice": 2, "cell": {"a": 8.328}, "sites": [["Zn", "8a", 0.125, 0.125, 0.125], ["Ga", "16d", 0.5, 0.5, 0.5], ["O", "32e", 0.2616, 0.2616, 0.2616]], "relaxed_in": "r²SCAN", "starting_structure": "a calculated one from the Materials Project"}, "ground_state": {"method": "r²SCAN", "program": "our DFT code", "energy_above_hull_meV_per_atom": 0, "magnetic_order": "none"}, "notes_on_the_results": {"notes": ["The supercell has 84 atoms, and its images lie 10.2 Å apart. In that cell, at one mean-value k-point, away from Γ, VASP relaxed three starting distortions with PBEsol, in which none bound the electron, and then the likeliest of them with r²SCAN. In r²SCAN, at that k-point, the undistorted cell's lowest empty orbital is 49% on O, 32% on Ga and 19% on Zn, counting only what lies within spheres about the atoms, which would miss much of it if it is s-like.", "No self-trapped electron was found. From the likeliest starting structure it spread too far to count as localised in both functionals, even when the forces that it exerts on the atoms were artificially increased. So the trapping energy is given as 0. A large polaron, wider than the cell, isn't ruled out.", "The remaining notes are on the crystal's structure and ground state.", "Learned potentials relaxed some other structures of this formula and put them higher, and DFT didn't calculate them, so one may still be lower."]}, "run_times": {"this_property": ["Our DFT code, r²SCAN single point (14 atoms, 4×4×4 k-mesh): 5 s on 4 vCPUs (Intel Xeon Platinum 8259CL).", "Our DFT code, r²SCAN DFPT Γ-point phonons, permittivity and Born charges with their ground state (14 atoms, 4×4×4 k-mesh, 4×4×4 k-mesh for the density and further k-points of its own for the field's response): 13 s on 16 vCPUs (AMD EPYC).", "pydefect, finite-size charge corrections: 2 s on 4 vCPUs (Intel Xeon)."]}}